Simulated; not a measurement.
{"formula": "FrCoAmS3", "space_group": "Cmcm", "property": "band gap", "method": {"name": "HSE06, without phonons or spin–orbit coupling", "program": "our DFT code", "known_error": "We have no test on such magnets, and in our tests on four magnetic dioxides of actinides HSE06 missed the measured gap by 0.3 eV on average."}, "notes": ["Whether the gap is direct is judged in the zone of the magnetic cell, which is twice as large as the crystal's primitive cell and folds its bands.", "With americium this gap may depend on the code: in our one test, of its diiodide, VASP's was 0.4 eV narrower than our DFT code's.", "HSE06 can open a false gap in a magnetic chalcogenide, pnictide or intermetallic compound of V, Cr, Fe, Co or Ni that is really a metal, or make a real gap far too wide: in one of our tests three times the measured one.", "HSE06 with spin–orbit coupling isn't set up here for magnets.", "Spin–orbit coupling, which is left out, splits a partly filled f shell, and may change this gap markedly.", "The remaining notes are on the crystal's structure and ground state.", "Nearly all the compounds of Am and Fr from which the hull is built are copies of like elements' compounds, so a missing competing phase is likelier than usual.", "A partly filled 5f shell has several states in r²SCAN, and a calculation can end in one that is up to 0.1 eV per atom above the lowest, with another gap and another ranking of the magnetic orders. In our tests, r²SCAN's volumes for metals with moments on americium ran from 4 to 15% too large. In our tests against measurement, r²SCAN bound trivalent americium too weakly, by about 0.8 eV for each Am atom, and tetravalent by 0.4. So it can make americium divalent where it really isn't.", "The ground state's moments on americium are the spins alone, without the orbital moments that spin–orbit coupling brings. In trivalent americium, the usual kind, the orbital moment cancels the spin, so americium may really have no moment.", "DFT can miss strong correlation in the 5f bands of americium, so the real states at the Fermi level may be quite different.", "Without a U, r²SCAN+rVV10 can turn an insulating sulfide or selenide with moments into a metal, as r²SCAN did GaV₄S₈ in our tests, though most such metals had no gap in HSE06 either.", "r²SCAN+rVV10 can give a metal moments that are too large, or that the real one lacks, and can choose the wrong order."], "caution": "Some of these results are doubtful; see the notes after them.", "values": {"band_gap_eV": 0.71, "gap_type": "indirect", "least_direct_gap_eV": 1.15, "band_gap_with_spin_orbit_eV": null}, "structure": {"cell": {"a": 4.004, "b": 15.474, "c": 10.582}, "sites": [["Fr", "4c", 0, 0.2641, 0.25], ["Co", "4c", 0, 0.5363, 0.25], ["Am", "4a", 0, 0, 0], ["S", "4c", 0, 0.9528, 0.25], ["S", "8f", 0, 0.3877, 0.5666]], "relaxed_in": "r²SCAN+rVV10", "starting_structure": "a guess, made by putting other elements into another crystal's structure, with its cell estimated from like compounds, by learned potentials and a fit to DFT's volumes"}, "ground_state": {"method": "r²SCAN+rVV10", "program": "our DFT code", "energy_above_hull_meV_per_atom": 0, "band_gap_eV": 0.0, "band_gap_with_spin_orbit_eV": 0.0, "magnetic_order": "antiferromagnetic", "kind_of_order_is_decided_in_this_method": false}, "notes_on_the_results": {"notes": ["HSE06's state is the lower of two that were found with the d or f orbitals filled differently, by 74 meV per atom.", "The structure was relaxed as a metal's, since r²SCAN+rVV10 leaves it no gap.", "The remaining notes are on the crystal's structure and ground state.", "The magnetic order is undecided, since the lowest states are too close to rank with confidence.", "Spin–orbit coupling takes the ground state's density of states at the Fermi level from 0.40 to 0.49 per eV per atom."]}, "run_times": {"this_property": ["Our DFT code, HSE06 single point with band energies, 2 runs (24 atoms, 6 k-points, bands at 3 k-points, spin-polarised): 6.1 to 9.7 min each on 32 vCPUs (Intel Xeon).", "Our DFT code, PBEsol+U single point, 2 runs (24 atoms, 6 k-points, spin-polarised): 77 s to 2.1 min each on 4 vCPUs (Intel Xeon).", "Our DFT code, PBEsol+U search for the lowest filling of the orbitals (24 atoms, 6 k-points, spin-polarised, light settings): 7.6 min on 4 vCPUs (Intel Xeon).", "Together these used 9.1 vCPU-hours."]}}